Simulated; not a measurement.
{"formula": "ZnSnF6", "space_group": "R-3", "property": "point defect", "of": {"defect": "Zn on Sn's site"}, "method": {"name": "r²SCAN supercell at one k-point, searched from several starting structures in PBEsol, relaxed in VASP, given its energies by single points in our DFT code, corrected for its size, and set against HSE06's band edges", "program": "VASP 6.6.1 for the supercells' structures, with our DFT code for their energies, our DFT code for the band edges and the permittivity, and pydefect 0.10.1 for the correction", "known_error": "This sort of defect wasn't checked systematically, but donors' levels deeper than 0.1 eV were 0.4 eV from measured ones on average, and anion vacancies' 0.6 eV, and localised holes were up to 0.8 eV too deep; formation energies were 0.5 eV off for Schottky and Frenkel pairs, nearly all in halides, and a like calculation of neutral oxygen vacancies was 0.8 eV off. All those tests but the oxygen vacancies' had VASP's energies for the supercells, and not our DFT code's. The cells weren't relaxed again in our DFT code, which would usually change the energies only slightly. A capture's relaxation and emission peak are more sensitive to that."}, "notes": ["Charges from +2 to −2 were calculated, in a supercell of 64 atoms whose images lie 10.3 Å apart. There, at one mean-value k-point, away from Γ, VASP relaxed 16 defect structures with PBEsol, and then, with r²SCAN, the best at each charge that the defect held. A relaxation stops, often at its first step in the second functional, once it is predicted to gain under 4 meV more in the first or 8 meV in the second, and that gain is counted. One that runs out of steps may have up to 50 meV left. The size correction (after Kumagai and Oba) uses a static permittivity of 5.7 to 6.4 by axis.", "The remaining notes are on the crystal's structure and ground state.", "The gap of a halide in r²SCAN is typically 25 to 35% too narrow, by our tests."], "caution": "Some of these results are doubtful; see the notes after them.", "structure": {"cell": {"a": 5.137, "c": 13.936}, "sites": [["Zn", "3a", 0, 0, 0], ["Sn", "3b", 0, 0, 0.5], ["F", "18f", 0.0037, 0.373, 0.2488]], "relaxed_in": "r²SCAN", "starting_structure": "a calculated one from the Materials Project"}, "values": {"host_band_gap_eV": 6.36, "stable_charges": [0, -1, -2], "further_charges_may_be_stable": true, "transition_levels": [{"charges": "0/-1", "above_valence_band_eV": null, "below_conduction_band_eV": null}, {"charges": "-1/-2", "above_valence_band_eV": 4.4, "below_conduction_band_eV": 1.96, "kind": "hole localised at the defect"}], "formation_energy_with_fermi_level_at_valence_band_top_eV": {"0": null, "-1": 4.6, "-2": 9.0}, "formation_energy_with_fermi_level_in_mid_gap_eV": 1.42, "growth_for_these_energies": {"favours_the_defect": "most", "chemical_potentials_from_elements_at_0_K_eV": {"Zn": -5.59, "Sn": -9.38}, "in_equilibrium_with": ["F₂ gas at 1000 K and 1 bar", "solid ZnF₂ from the Materials Project"]}, "opposite_growth": {"chemical_potentials_from_elements_at_0_K_eV": {"Zn": -2.25, "Sn": -1.58}, "in_equilibrium_with": ["solid SnF₃ (structure by analogy)"], "adds_to_formation_energy_eV": 4.46}, "unpaired_electrons": {"0": 2, "-1": 1, "-2": 0}, "capture_of_a_carrier": {"charge_before": -1, "captures": "electron", "zero_phonon_line_eV": 1.96, "relaxation_energy_eV": 1.33, "mean_phonon_energy_meV": 66, "huang_rhys_factor": 19.9, "classical_barrier_to_nonradiative_capture_eV": 0.08, "emission_peak_if_radiative_eV": null, "emission_width_at_300_K_eV": null}}, "ground_state": {"method": "r²SCAN", "program": "our DFT code", "energy_above_hull_meV_per_atom": 0, "magnetic_order": "none"}, "notes_on_the_results": {"notes": ["Aligned by the mean electrostatic potential, HSE06's valence-band top lies 1.34 eV below r²SCAN's, and its conduction-band bottom 0.41 eV above r²SCAN's, whose gap is 4.61 eV with the supercell's settings. These values leave out spin–orbit coupling, which hardly changes the ground state's gap. Unless it is said below, a deep level stays put while those edges move, so its depth changes by that edge's shift.", "The formation energies and levels are from single points in our DFT code with r²SCAN, at the same k-point, on the structures that VASP relaxed: the perfect cell's and the defect's at charges of +2, +1, 0, −1 and −2, and also as the trapped hole distorts it. The elements' energies are our DFT code's too, as the chemical potentials are. The structures, the spins, the orbitals that decide which states count and the relaxation that follows a capture are VASP's. So are r²SCAN's own gap and band edges above, and the energy by which the perfect crystal traps a carrier, which therefore compares only roughly with the energies here.", "At the level (−1/−2) the hole is localised on a single Zn (one with 6 F neighbours). Its energy is taken from the orbital that it empties, in the distorted cell with that orbital filled, since r²SCAN would spread it out, and moves with the valence-band top from r²SCAN to HSE06.", "At a charge of −2, it has 6 F at 2.03 Å, where Sn had 6 F at 1.97 Å. At a charge of 0, with two unpaired electrons and 67% of the atoms' spin on one Zn and six F, it has 6 F at 1.93 Å, where Sn had 6 F at 1.97 Å. At a charge of −1 the defect has the localised hole. 60% of its orbital is on one Zn, with 35% in all on four F nearby. The Zn's 6 bonds to F, of 2.03 Å, shorten by between 0.01 and 0.16 Å.", "At a charge of −1 the defect can capture an electron from the conduction-band bottom, which frees 1.96 eV. The atoms then move, by 2.1 amu^½ Å in mass-weighted distance, and give 1.33 eV to phonons, so the emission peaks at 0.63 eV. Of that relaxation, 0.48 eV is the correction for the cell's size, mostly for the ions' polarisation beyond it. The motion and its forces are only those within the cell. By the forces that set off that motion, the phonons' mean energy is 66 meV, and so the Huang–Rhys factor is 20. That makes the band 0.70 eV wide at half its height in the cold, and 0.75 eV at 300 K. The two states' parabolas cross 0.08 eV up, which is the classical barrier to capture without light. Any error in HSE06's gap passes into these energies. Stiff modes rule the phonons' mean energy, so the Huang–Rhys factor is a lower bound. By these energies so much of what the capture frees goes to phonons that it would hardly give light, so its peak and width are only for information. The electron is taken from its band's edge, though by this method it first traps itself in this crystal, by 0.34 eV, which would lower the zero-phonon line by as much. In our tests in GaN, this method's emission peaks were 0.15 to 0.9 eV too low.", "At a charge of +1, r²SCAN's own state would be stable. It is left out, since this method can't put a further hole's energy on the same footing as the trapped first one's, so the defect may well turn positive.", "These further numbers aren't settled. States at a charge of +2 and +1 aren't counted, since this method can't put a further, loosely held hole on the same footing as the trapped first one. If they are counted, then by r²SCAN's own states, at +2, +1, 0, −1 and −2, without the trapped one, (+2/+1) lies 0.66 eV above the valence-band top, and (+1/0) lies 1.15 eV above the valence-band top.", "At a charge of 0 the second hole comes out 2.76 eV less deep than the first, but from plain r²SCAN, which tends to spread such carriers. So that charge may well lie lower, and its energy and levels aren't settled. By this method a hole also traps itself in the perfect crystal, by 1.14 eV, so no more than the rest of its depth binds it to the defect.", "These numbers aren't settled, and are only for information. With the Fermi level at the valence-band top, the formation energy came out at 2.96 eV at a charge of 0. Counted from the valence-band top, the runs put the level (0/−1) at 1.64 eV.", "F₂ is taken as no richer than at 1000 K and 1 bar, and all else is at 0 K. With the Fermi level less than 1.86 eV below the conduction-band bottom its energy is below zero, so it would form until it had pushed the Fermi level back.", "The size correction reaches 1.9 eV, so the energy at a charge of −2 is less sure. No charge more negative than −2 was calculated, so any level at which this Zn takes electrons into its own s shell is missing. Each charge's spin was chosen at a k-point that splits degenerate levels, and in PBEsol unless another came close there, so a higher one may be the true one. Only the nearest neighbours are listed, so longer bonds may be left out. HSE06 often makes so wide a gap too narrow, by a few tenths of an eV or, in the widest, by over 2 eV, so levels may lie further from one edge or both than is given, and one just inside the true gap may be missed. The edges' error also passes into the formation energies of charged states, and of those with a shallow or localised carrier."]}, "run_times": {"this_property": ["Our DFT code, r²SCAN single point, 8 runs: from 6 s (8 atoms, 98 k-points) to 93 s (64 atoms, 1 k-point, spin-polarised, charged cell) on 4 vCPUs, summing to 7.6 min.", "Our DFT code, HSE06 single point (8 atoms, 4×4×4 k-mesh): 11 s on 16 vCPUs (AMD EPYC).", "Our DFT code, r²SCAN single point with band energies, 2 runs (8 atoms, 6×6×6 k-mesh): 7 s (bands at 4 k-points) and 22 s (bands at 18 k-points) on 4 vCPUs.", "Our DFT code, r²SCAN DFPT Γ-point phonons, permittivity and Born charges with their ground state (8 atoms, 98 k-points, further k-points of its own for the field's response): 11 s on 16 vCPUs (AMD EPYC).", "pydefect, finite-size charge corrections, 24 runs: 2 to 3 s each on 4 vCPUs, summing to 52 s.", "Its runs, timed or not, include those on the perfect crystal, and any on an element, but not those behind its hull of competing phases."]}}